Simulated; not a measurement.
{"formula": "AgNiSbS3", "space_group": "P2_12_12_1", "property": "point defect", "of": {"defect": "Sr on Ag's site"}, "method": {"name": "HSE06 supercell at one k-point, with the atoms held where r²SCAN left them after a search in PBEsol, and corrected for its size", "program": "VASP 6.6.1, with our DFT code for the band gap and the permittivities, and pydefect 0.10.1 for the correction"}, "notes": ["Charges from +1 to −1 were calculated, in a supercell of 96 atoms whose images lie 12.8 Å apart. There, at one mean-value k-point, away from Γ, VASP relaxed ten defect structures with PBEsol, and then, with r²SCAN, the best at each charge that the defect held. A relaxation stops, often at its first step in the second functional, once it is predicted to gain under 4 meV more in the first or 8 meV in the second, and that gain is counted. One that runs out of steps may have up to 50 meV left. The size correction (after Kumagai and Oba) uses a static permittivity of 15 to 21 by axis.", "Only the nearest neighbours are listed, so longer bonds may be left out.", "The remaining notes are on the crystal's structure and ground state.", "r²SCAN puts Cu's and Ag's filled d levels too high, so such a compound's gap is typically 0.6 to 1.1 eV too narrow, and can close."], "caution": "Some of these results are doubtful; see the notes after them.", "structure": {"cell": {"a": 5.075, "b": 7.727, "c": 13.024}, "sites": [["Ag", "4a", 0.0277, 0.1283, 0.4399], ["Ni", "4a", 0.018, 0.6125, 0.7445], ["Sb", "4a", -0.0054, 0.1524, 0.1333], ["S", "4a", 0.1638, 0.1246, 0.911], ["S", "4a", 0.1952, 0.3563, 0.7097], ["S", "4a", 0.2126, 0.6047, 0.8942]], "relaxed_in": "r²SCAN", "starting_structure": "a calculated one from the Open Quantum Materials Database"}, "values": {"host_band_gap_eV": 1.72, "stable_charges": [1, 0], "transition_levels": [{"charges": "+1/0", "above_valence_band_eV": 1.33, "below_conduction_band_eV": 0.39}]}, "ground_state": {"method": "r²SCAN", "program": "our DFT code", "energy_above_hull_meV_per_atom": 33, "magnetic_order": "none"}, "notes_on_the_results": {"notes": ["VASP then ran HSE06 on two of the defect's structures and on the perfect cell, with the atoms held. Those are the states that were stable in r²SCAN or might become so, and the hybrid hasn't tested any other charge. The valence-band top is the perfect cell's highest level, moved by r²SCAN's step from its k-point to the true top, and the gap of 1.7 eV is HSE06's by our DFT code. These values leave out spin–orbit coupling, which narrows the ground state's gap by 0.02 eV.", "As the Fermi level rises through the gap, the defect's charge goes from +1 to 0. (+1/0) lies 1.33 eV above the valence-band top and 0.39 eV below the conduction-band bottom. No negative state was found to be stable in the gap.", "Counting from the valence-band top, the study from r²SCAN's energies, in the same gap, has (+1/0) shallow, about 0.044 eV from the conduction-band bottom by a hydrogen-like model.", "At a charge of +1, it has 4 S at 2.82 to 2.91 Å, where Ag had 4 S at 2.49 to 2.58 Å, and lies 0.5 Å off the site, and one S atom has moved 0.8 Å away from the defect's site. At a charge of 0, with one unpaired electron and 73% of the atoms' spin on one Ni, it has 4 S at 2.84 to 2.95 Å and 1 Ag at 3.39 Å, where Ag had 4 S at 2.49 to 2.58 Å and 1 Ag at 3.52 Å, and lies 0.5 Å off the site, and one S atom has moved 0.8 Å away from the defect's site.", "At a charge of 0, HSE06 leaves a force of 1.1 eV/Å, net of any in the perfect cell, on an atom, so that state might gain up to some tenths of an eV by relaxing.", "At a charge of −1 the extra electrons spread widely from each of the search's usual starting structures that settled in PBEsol, whose conduction band lies too low. So four distorted starting structures were relaxed again at a k-point where that band lies 0.18 eV higher. None gave a settled structure with those electrons localised in the gap. A DX centre isn't ruled out."], "on_the_method": {"known_error": "Twenty donors' levels were 0.13 eV from measured ones on average, but the eight deeper than 0.1 eV were 0.3 off and the worst 1.2."}}, "run_times": {"this_property": ["Our DFT code, r²SCAN single point (24 atoms, 24 k-points): 36 s on 4 vCPUs (Intel Xeon).", "Our DFT code, HSE06 single point with band energies (24 atoms, 30 k-points, bands at 7 k-points): 3.8 min on 32 vCPUs (AMD EPYC).", "Our DFT code, r²SCAN single point with band energies (24 atoms, 48 k-points, bands at 4 k-points): 69 s on 4 vCPUs (Intel Xeon).", "Our DFT code, r²SCAN DFPT Γ-point phonons, permittivity and Born charges with their ground state (24 atoms, 80 k-points, further k-points of its own for the field's response): 9.6 min on 16 vCPUs (Intel Xeon).", "pydefect, finite-size charge corrections, 10 runs: 2 s each on 4 vCPUs, summing to 20 s.", "Its runs, timed or not, include those on the perfect crystal, and the semilocal search for the defect's structures."]}}